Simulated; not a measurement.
{"formula": "Mg3PtAu2Ga3", "space_group": "P-62m", "property": "Bader charges", "method": {"name": "r²SCAN, with Bader's analysis of the density", "program": "our DFT code", "known_error": "In our tests on over 100 crystals, our DFT code's and VASP's mean charges of an element differed by 0.01 e in the median, and by about 0.3 e at most, in perchlorates, where our DFT code's match a calculation with all the electrons."}, "notes": ["A Bader charge is not an oxidation state: in a salt it's usually smaller, and in an alloy it also counts how the atoms share the space.", "Our own script averages the atoms' charges, and gives any maximum of the density on a bond between two like atoms of a non-metal or metalloid to those atoms.", "Electrons between the atoms, as in an electride, count as an atom's unless the density has a maximum there.", "The values leave out spin–orbit coupling."], "structure": {"cell": {"a": 7.205, "c": 3.484}, "sites": [["Mg", "3f", 0.3872, 0, 0], ["Pt", "1a", 0, 0, 0], ["Au", "2d", "1/3", "2/3", 0.5], ["Ga", "3g", 0.7339, 0, 0.5]], "relaxed_in": "r²SCAN", "starting_structure": "a calculated one from the Open Quantum Materials Database"}, "values": {"mean_charges_e": {"Mg": 1.62, "Pt": -1.8, "Au": -1.81, "Ga": 0.19}, "mean_basin_volumes_Å3": {"Mg": 6.0, "Pt": 26.0, "Au": 30.6, "Ga": 17.1}}, "ground_state": {"method": "r²SCAN", "program": "our DFT code", "energy_above_hull_meV_per_atom": 0, "magnetic_order": "none"}, "run_times": {"this_property": ["Our DFT code, r²SCAN single point with Bader charges (9 atoms, 686 k-points): 30 s on 4 vCPUs (AMD EPYC)."]}}